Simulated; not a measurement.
{"formula": "CuScZrS4", "space_group": "Imma", "property": "Bader charges", "method": {"name": "r²SCAN, with Bader's analysis of the density", "program": "our DFT code", "known_error": "In our tests on over 100 crystals, our DFT code's and VASP's mean charges of an element differed by 0.01 e in the median, and by about 0.3 e at most, in perchlorates, where our DFT code's match a calculation with all the electrons."}, "notes": ["A Bader charge is not an oxidation state: in a salt it's usually smaller, and in an alloy it also counts how the atoms share the space.", "Our own script averages the atoms' charges, and gives any maximum of the density on a bond between two like atoms of a non-metal or metalloid to those atoms.", "The remaining notes are on the crystal's structure and ground state.", "r²SCAN puts Cu's and Ag's filled d levels too high, so such a compound's gap is typically 0.6 to 1.1 eV too narrow, and can close."], "structure": {"cell": {"a": 7.38, "b": 7.361, "c": 10.428}, "sites": [["Cu", "4e", 0, 0.25, 0.6207], ["Sc", "4a", 0, 0, 0], ["Zr", "4c", 0.25, 0.25, 0.25], ["S", "8h", 0, 0.0054, 0.2487], ["S", "8i", 0.2435, 0.25, 0.0048]], "relaxed_in": "r²SCAN", "starting_structure": "a calculated one from the Alexandria database"}, "values": {"mean_charges_e": {"Cu": 0.63, "Sc": 1.85, "Zr": 2.18, "S": -1.17}, "mean_basin_volumes_Å3": {"Cu": 14.3, "Sc": 10.0, "Zr": 12.4, "S": 26.2}}, "ground_state": {"method": "r²SCAN", "program": "our DFT code", "energy_above_hull_meV_per_atom": 0, "magnetic_order": "none"}, "run_times": {"this_property": ["Our DFT code, r²SCAN single point with Bader charges (14 atoms, 300 k-points): 14 s on 16 vCPUs (AMD EPYC)."]}}